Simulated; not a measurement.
{"formula": "YScAu", "space_group": "P-62m", "property": "optical response and colour of a metal", "method": {"name": "r²SCAN", "program": "dft", "known_error": "In our tests on 21 metals, its reflectance near 633 nm missed the measured one by 4 percentage points in the median, but by 19 to 28 in copper, TiN and AuAl₂, and in an earlier test by 38 in VN."}, "notes": ["The spectrum is that of independent particles, without local fields or spin–orbit coupling. The free electrons' damping isn't calculated, but taken as 0.1 eV. The transitions between bands are smeared by 0.1 eV, and their lifetimes, which would smooth peaks and dips, are left out.", "A reflectance is a flat surface's at normal incidence, and the colour is that of its mirror reflection in daylight. They and ε are means over polarisations. The film is free-standing and has that mean ε, and the sunlight is AM1.5G. The sphere is far smaller than the wavelength, and a value for a range is a mean over photon energy. The dip is the lowest clear local minimum from 390 to 750 nm, and its place is only rough.", "r²SCAN puts the filled d bands of Au too high, so any transitions from them begin too low, in a true metal by some tenths of an eV.", "The lowest plasmon is taken as the first energy at which ε₁ rises through zero with an ε₂ under 2, or under 5 if that zero is sharp. The strongest peak of energy loss can lie far higher. Over 8 eV ε₁ often grazes zero, so the plasmon can be many eV wide, and another zero could have counted. Its energy hasn't been tested against measurement."], "caution": "The crystal's structure or ground state is in some doubt; see the notes after the results.", "values": {"unscreened_plasma_energy_of_free_electrons_eV": 1.86, "least_unscreened_plasma_energy_over_polarisations_eV": 1.55, "polarisation_of_plasmon_and_onset": "across c", "lowest_plasmon_eV": 12.29, "interband_onset_eV": null, "reflectance_percent": {"450 nm": 47, "550 nm": 44, "633 nm": 54, "650 nm": 55}, "permittivity_at_633_nm": {"ε1": -3.3, "ε2": 14}, "dip_in_reflectance": {"wavelength_nm": 490, "reflectance_percent": 43}, "interband_ε2": {"0.5 eV": 46, "0.75 eV": 41, "1 eV": 37, "1.25 eV": 33, "1.5 eV": 22, "2 eV": 13, "3 eV": 8.9, "5 eV": 4.7}, "plasmonic_quality_−ε1/ε2_at_633_nm": 0.23, "colour_CIELAB": {"L*": 74, "a*": 7, "b*": 1, "C*": 7}, "sunlight_absorbed_by_an_opaque_piece_percent": 47, "daylight_through_a_10_nm_film_percent": 36, "width_of_hyperbolic_range_eV": 0.0, "absorption_of_a_small_sphere_in_water_um2_per_um3": {"400 to 700 nm": 21, "700 to 1350 nm": 5.9}, "mean_interband_ε2_from_800_to_2500_nm": 35}, "structure": {"cell": {"a": 7.199, "c": 4.786}, "sites": [["Y", "3f", 0.4089, 0, 0], ["Sc", "3g", 0.7428, 0, 0.5], ["Au", "1a", 0, 0, 0], ["Au", "2d", "1/3", "2/3", 0.5]], "relaxed_in": "r²SCAN", "starting_structure": "a calculated one from the Alexandria database"}, "ground_state": {"method": "r²SCAN", "program": "dft", "energy_above_hull_meV_per_atom": 23, "magnetic_order": "none"}, "notes_on_the_results": {"notes": ["The free electrons' plasma energy is 1.86 eV (2.0 across c and 1.6 along c). The plasmon is given for light polarised across c, where the crystal conducts best. That polarisation's ε₁ first rises through zero at 0.21 eV, but with an ε₂ of 55 that is too damped to count as a plasmon. The lowest zero that is sharp, or has little loss, is the plasmon at 12.29 eV.", "Up to 8 eV, the mean ε₂ of the transitions between bands has local peaks of 46 at 0.5 eV and 8.6 at 6.0 eV. For light polarised across c, the ε₂ of the transitions between bands is already over 1 at 0.3 eV, the lowest energy that is looked at, so no onset is given. A clear window, in which it stays under 1 just above the plasmon, is looked for only where the plasmon lies under 5 eV.", "At 633 nm, by axis, ε is −7.1 + 15i across c and 4.4 + 13i along c. Depending on the polarisation, it reflects 60% across c and 43% along c, a contrast of 18 points by the unrounded values.", "Between 0.5 and 5 eV, a small sphere of it in water absorbs with its most prominent peak at 4.36 eV, where its cross-section for each volume is 65 μm² per μm³ and ε is −0.82 + 4.6i for the polarisation that absorbs most. The sphere's plasmon needs ε₁ near −3.5 and a small ε₂.", "From 1.42 eV to 3.19 eV, ε₁ is negative for one polarisation and positive for another, and that is the widest of several such stretches. But to count as hyperbolic it has to be larger in size than ε₂ in both, and no such range is 0.05 eV wide. Within that stretch it comes nearest at 1.89 eV, where ε is −8.3 + 17i across c and 6.1 + 12i along c.", "The remaining notes are on the crystal's structure and ground state.", "The crystal lies 23 meV per atom above another structure of this formula, one built by analogy with a form of CeAuZn, in space group Pnma."]}, "run_times": {"this_property": ["r²SCAN single point with independent-particle optics (9 atoms, 324 k-points, 154 bands, k·p interpolation between the k-points): 83 s on 4 vCPUs (AMD EPYC)."]}}